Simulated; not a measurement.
{"formula": "C12H12Cl2GaN", "space_group": "P2_1", "property": "band gap", "method": {"name": "HSE06, without phonons or spin–orbit coupling, but for the values that name the coupling", "program": "dft", "known_error": ""}, "notes": ["HSE06's band edges were sought on its k-mesh, at points where the ground state's bands lie at or near their edges, and where its own levels pointed to a narrower gap. So a place that symmetry doesn't fix is usually taken from those bands, and is only rough.", "Coordinates of k are in the reciprocal axes of the conventional cell."], "values": {"band_gap_eV": 3.92, "gap_type": "indirect, but nearly direct", "valence_top_at": "near k = (0.09, 0.04, −0.16)", "conduction_bottom_at": "zone-boundary point k = (0, 0, 0.5)", "least_direct_gap_eV": 3.94, "least_direct_gap_at": "near k = (0, 0, 0.22)", "band_gap_with_spin_orbit_eV": 3.92}, "structure": {"cell": {"a": 6.279, "b": 10.687, "c": 9.519, "beta": 105.9}, "sites": [["N", "2a", 0.1139, -0.0012, 0.2641], ["H", "2a", 0.0882, 0.4963, 0.5919], ["H", "2a", 0.133, 0.8006, 0.2484], ["H", "2a", 0.1494, 0.4171, 0.2305], ["H", "2a", 0.1555, 0.3863, 0.9755], ["H", "2a", 0.1196, 0.0609, 0.7083], ["H", "2a", 0.1959, 0.5831, 0.7549], ["H", "2a", 0.2013, 0.416, 0.7587], ["H", "2a", 0.2414, 0.8633, 0.4271], ["H", "2a", 0.3933, 0.8802, 0.2962], ["H", "2a", 0.3302, 0.8395, 1.0102], ["H", "2a", 0.3671, 0.8279, 0.7601], ["H", "2a", 0.4327, 0.2098, 0.7917], ["Ga", "2a", 0.3132, 0.1449, 0.3715], ["C", "2a", 0.0361, 0.4702, 0.1453], ["C", "2a", 0.0409, 0.4533, -0.0005], ["C", "2a", 0.1079, 0.4985, 0.709], ["C", "2a", 0.1013, 0.0201, 0.1098], ["C", "2a", 0.1135, 0.05, 0.8205], ["C", "2a", 0.2278, 0.8774, 0.3118], ["C", "2a", 0.2501, 0.1087, 0.0786], ["C", "2a", 0.2605, 0.1206, 0.9311], ["C", "2a", 0.384, 0.1846, 0.191], ["C", "2a", 0.4185, 0.204, 0.9026], ["C", "2a", 0.4501, 0.7755, 0.9872], ["C", "2a", 0.4703, 0.7678, 0.8432], ["Cl", "2a", 0.0947, 0.2612, 0.4594], ["Cl", "2a", 0.4439, 0.5666, 0.4404]], "relaxed_in": "r²SCAN+rVV10", "starting_structure": "a measured one from the Crystallography Open Database"}, "ground_state": {"method": "r²SCAN+rVV10", "program": "dft", "energy_above_hull_meV_per_atom": 158, "band_gap_eV": 3.25, "magnetic_order": "none"}, "notes_on_the_results": {"notes": ["At their nearest, the two edges' k-points lie 0.28 Å⁻¹ apart.", "Spin–orbit coupling doesn't change the gap in r²SCAN on this structure, and so is taken not to change HSE06's.", "The remaining notes are on the crystal's structure and ground state.", "Its volume ends 6% smaller than in the measured structure from which it began. The calculation leaves out thermal and zero-point expansion."]}, "run_times": {"this_property": ["HSE06 single point with band energies (56 atoms, 12 k-points, bands at 8 k-points): 44 s on 16 vCPUs (AMD EPYC).", "r²SCAN single point, 2 runs (56 atoms): 8 s (20 k-points) and 24 s (60 k-points) on 16 vCPUs.", "r²SCAN single point with band energies, 2 runs (56 atoms, 20 k-points): 22 s (bands at 45 k-points) and 2.3 min (bands at 75 k-points) on 16 vCPUs.", "r²SCAN+SOC single point with band energies (56 atoms, 20 k-points, with a search for the band edges over many further k-points): 98 s on 16 vCPUs (AMD EPYC).", "Together these used 89 vCPU-minutes.", "Of these, the runs added for a study of the band edges with spin–orbit coupling (methods run: r²SCAN, r²SCAN+SOC) used 77 vCPU-minutes.", "A calculation may also rest on runs that weren't added for it."]}}